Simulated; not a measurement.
{"formula": "TlNbOBr4", "space_group": "C2", "property": "orbital make-up of the electronic states", "method": {"name": "r²SCAN+rVV10, with Löwdin's projections of the states", "program": "our DFT code", "known_error": "In our tests on 61 crystals, our DFT code and VASP agreed within 0.05 eV on a centre and 1 point on a share nine times in ten, but another choice of orbitals often changes a share by 10 to 60% of itself, and typically moves a centre by 0.1 eV, or by 0.3 for an early metal's d and 0.7 for a metal's p."}, "notes": ["Our DFT code projects the states on free atoms' orbitals, made orthogonal by Löwdin's method, and our own script averages over energy, so counts and shares are approximate.", "A shell's centre is the mean energy of the middle 80% of its filled states, over all its element's atoms, and its marks are the means around their 10% and 90% points. Its count includes its share of the bonds, so a formally empty shell has one too.", "What a shell has below the lowest energy that is counted, as in the 2s bands of N, O and F, is left out, so its count can be short.", "Energies are from the valence-band top, and states are counted down to −12 eV, or −17 for Tl 6s. A shell may have gaps between its marks, so its centre is a mean and needn't be a level. Weight in a distant band can pull a mark far out, and the centre too.", "The shares of the highest filled and the lowest empty state are means over any states that are degenerate with them. Those within 0.3 eV can differ, since a flatter band nearby can outweigh that state.", "The rest of the states lies in shells that aren't named, such as most elements' outer s, or in no orbital, as between the atoms. Most metals' empty p shells aren't projected on, so their neighbours' counts and shares take in part of that weight.", "These states are calculated without spin–orbit coupling, which would split Br 4p and Tl 6p.", "The remaining notes are on the crystal's structure and ground state.", "The gap of a halide in r²SCAN+rVV10 is typically 25 to 35% too narrow, by our tests."], "values": {"filled_shells": {"Tl 6s": {"electrons_per_atom": 1.9, "centre_eV": -3.54, "lower_mark_eV": -5.1, "upper_mark_eV": -0.5}, "Tl 6p": {"electrons_per_atom": 0.6, "centre_eV": -2.51, "lower_mark_eV": -4.4, "upper_mark_eV": -1.3}, "Nb 4d": {"electrons_per_atom": 3.0, "centre_eV": -3.71, "lower_mark_eV": -5.4, "upper_mark_eV": -1.8}, "O 2p": {"electrons_per_atom": 4.7, "centre_eV": -3.93, "lower_mark_eV": -5.7, "upper_mark_eV": -1.9}, "Br 4p": {"electrons_per_atom": 5.3, "centre_eV": -1.99, "lower_mark_eV": -3.8, "upper_mark_eV": -0.8}}, "shares_within_0.3_eV_of_the_valence_band_top_percent": {"Br 4p": 70, "Tl 6s": 26, "Nb 4d": 2, "O 2p": 1, "the rest": 1}, "shares_within_0.3_eV_of_the_conduction_band_bottom_percent": {"Nb 4d": 71, "Br 4p": 17, "Tl 6p": 9, "Tl 6s": 1, "the rest": 2}, "shares_of_the_highest_filled_state_percent": {"Br 4p": 73, "Tl 6s": 26, "the rest": 1}, "shares_of_the_lowest_empty_state_percent": {"Nb 4d": 73, "Tl 6p": 15, "Br 4p": 9, "the rest": 2}}, "structure": {"cell": {"a": 13.062, "b": 3.97, "c": 7.656, "beta": 107.62}, "sites": [["Tl", "2a", 0, 0, 0], ["Nb", "2b", 0, 0.5547, 0.5], ["O", "2b", 0, 0.9997, 0.5], ["Br", "4c", 0.1421, 0.4896, 0.3358], ["Br", "4c", 0.1467, 0.4902, 0.8084]], "relaxed_in": "r²SCAN+rVV10", "starting_structure": "a calculated one from the Materials Project"}, "ground_state": {"method": "r²SCAN+rVV10", "program": "our DFT code", "energy_above_hull_meV_per_atom": 0, "magnetic_order": "none"}, "run_times": {"this_property": ["Our DFT code, r²SCAN+rVV10 single point with density of states (7 atoms, 196 k-points, 1,800-point k-mesh for the density of states): 33 s on 16 vCPUs (AMD EPYC)."]}}